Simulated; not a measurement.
{"formula": "BaAuAl2", "space_group": "Cmcm", "property": "phonon-limited electrical resistivity", "method": {"name": "Harmonic phonons and their coupling to the electrons by linear response in r²SCAN, without spin–orbit coupling, and then the Boltzmann equation, whose result our own script scales to the converged plasma energy", "program": "dft", "known_error": "In our tests it gave 0.35 to 1.6 times the measured resistivities of 37 compounds, and typically 0.85 times."}, "notes": ["The mesh of phonons stands for a supercell 12 Å wide. The electrons' smearing of 0.4 eV, with which the phonons were calculated, can hide a weak charge-density wave. For the sums over the Fermi surface, the phonons and their coupling were interpolated onto a much denser mesh.", "The resistivity that is given without an axis is the inverse of the conductivity's mean over directions, the mean free path is a mean too, and the plasma energy a root mean square.", "The mean free path isn't scaled to the converged plasma energy, and its convergence with the mesh for the Fermi surface wasn't checked. With an eighth of the points on the mesh for the Fermi surface, the resistivity comes out within 1%, and the wire's differs by under 1%. The full mesh's density of states is within 3% of the converged one. The phonons' own mesh wasn't refined. At q = (0, 0, 0.5), q = (0, 1, 0), q = (0.5, 0.5, 0) and q = (0.5, 0.5, 0.5) in the reciprocal axes of the cell that is given, where a distortion would double the primitive cell, the phonons are merely interpolated, so an instability there could be missed.", "Spin–orbit coupling is left out, which may matter with Au.", "In our tests on 20 superconductors, λ in r²SCAN was typically 1.5 times the value inferred from experiment."], "values": {"resistivity_300K_microohm_cm": 26, "resistivity_by_axis_300K_microohm_cm": {"a": 20, "b": 54, "c": 22}, "resistivity_rise_300K_percent_per_K": 0.36, "resistivity_77K_microohm_cm": 4.5, "resistivity_of_8nm_wire_along_best_of_three_axes_300K_microohm_cm": 36, "current_weighted_mean_free_path_300K_nm": 8.0, "drude_lifetime_300K_fs": 11, "electronic_thermal_conductivity_by_wiedemann_franz_300K_W_per_m_K": 28, "plasma_energy_eV": 4.1, "plasma_energy_by_axis_eV": {"a": 4.6, "b": 3.1, "c": 4.3}, "root_mean_square_fermi_speed_1e6_m_per_s": 0.62, "states_of_both_spins_at_fermi_level_per_eV_per_atom": 0.42, "electron_phonon_coupling_lambda": 0.4, "transport_electron_phonon_coupling": 0.39, "phonon_energy_below_which_half_of_the_transport_coupling_lies_meV": 17, "phonon_energy_below_which_half_of_the_resistivity_at_77K_lies_meV": 10}, "structure": {"cell": {"a": 4.327, "b": 12.662, "c": 7.417}, "sites": [["Ba", "4c", 0, 0.046, 0.25], ["Au", "4c", 0, 0.7742, 0.25], ["Al", "8f", 0, 0.3174, 0.0635]], "relaxed_in": "r²SCAN", "starting_structure": "a calculated one from the Alexandria database"}, "ground_state": {"method": "r²SCAN", "program": "dft", "energy_above_hull_meV_per_atom": 0, "magnetic_order": "none"}, "notes_on_the_results": {"notes": ["In μΩ cm, the resistivity is 1207 times the transport coupling, λ_tr, over the square of the plasma energy in eV, times 0.96 for how fully 300 K excites the phonons, and times 0.98 for the rest: the current favours the states that scatter least, and the bands change within kT of the Fermi level. The rise with temperature and the value at 77 K are by Ziman's formula, which at 77 K lay 10 to 80% above the full Boltzmann equation in our tests.", "The wire is a square one along a, the best of three directions at right angles, whose walls scatter every electron diffusely. Wires in other directions may differ: in our two tests on cubic metals, they gave up to 7% more in NiAl, and about twice as much in ReO₃."]}, "run_times": {"this_property": ["r²SCAN single point, 2 runs (8 atoms): 8 s (48 k-points) and 25 s (432 k-points) on 4 vCPUs (Intel Xeon).", "r²SCAN relaxation, 2 runs (8 atoms, 4 steps): 7 s (432 k-points) and 10 s (192 k-points) on 16 vCPUs (Intel Xeon).", "r²SCAN DFPT electron–phonon coupling with its ground state, Boltzmann resistivity and Eliashberg equations (8 atoms, 162 k-points, 6-point q-mesh, 3,072-point fine k- and q-mesh): 42 min on 60 vCPUs (Intel Xeon).", "Together these used 42 vCPU-hours."]}}